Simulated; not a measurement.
{"formula": "LaAsS3", "space_group": "Pna2_1", "property": "large polarons", "method": {"name": "r²SCAN, by Fröhlich's model and Feynman's solution of it, from the band masses, the Born charges and the vibrations at Γ", "program": "dft", "known_error": "In our tests on six simple semiconductors and halides, the electrons' coupling lay within 20% of the value that follows from measurements in five (listed by Devreese, arXiv:cond-mat/0004497) and was half of it in CuCl (whose measured phonon we took from memory), and holes, edges of d or f bands and compounds of Pb, Bi or Po weren't tested."}, "notes": ["Spin–orbit coupling is left out. Where an edge is made of the levels of As, other than s levels, it can change that carrier's mass severalfold, and the other values change with the mass.", "Masses are in electron masses, at the polar phonons' energy from each band edge, and α is the Fröhlich coupling. The model leaves out short-range forces, which can trap a carrier whatever its α.", "Here k is in the reciprocal vectors of the cell that is given.", "The remaining notes are on the crystal's structure and ground state.", "The gap in r²SCAN is typically 20 to 30% too narrow, by our tests."], "caution": "Some of these results are doubtful; see the notes after them.", "values": {"electron_frohlich_coupling": 2.28, "electron_polaron_binding_meV": 73, "electron_polaron_mass_m_e": 3.3, "hole_frohlich_coupling": 1.08, "hole_polaron_binding_meV": 34, "hole_polaron_mass_m_e": 0.57, "mean_longitudinal_polar_phonon_meV": 31}, "structure": {"cell": {"a": 7.515, "b": 6.637, "c": 9.602}, "sites": [["La", "4a", 0.1109, 0.0406, 0], ["As", "4a", 0.0415, 0.5381, 0.2138], ["S", "4a", 0.0327, 0.3591, 0.4955], ["S", "4a", 0.1695, 0.8214, 0.3019], ["S", "4a", 0.2017, 0.8502, 0.6826]], "relaxed_in": "r²SCAN", "starting_structure": "a calculated one from the Alexandria database"}, "ground_state": {"method": "r²SCAN", "program": "dft", "energy_above_hull_meV_per_atom": 39, "magnetic_order": "none"}, "notes_on_the_results": {"notes": ["ε∞ is 8.04 and ε₀ is 19.7, and 1/ε∞ − 1/ε₀, as a mean over directions, is 0.0735. The longitudinal polar modes that screen most lie between 14 and 45 meV. One mean stands for them only roughly.", "Electrons, at a point near k = (0.07, 0.24, 0): the conductivity mass is 2.0, and α uses ⟨√m⟩² = 2.1. Summed over the polar modes, α is 2.28, and with a mean phonon of 31 meV the length √(ħ/2mω) is 7.6 Å. The polaron is bound by 73.3 meV, and its mass is 3.3.", "Holes, at Γ: the conductivity mass is 0.47, and α uses ⟨√m⟩² = 0.47. Summed over the polar modes, α is 1.08, and with a mean phonon of 31 meV the length √(ħ/2mω) is 16.1 Å. The polaron is bound by 33.9 meV, and its mass is 0.57.", "With so narrow a calculated gap, ε∞ and a light band's mass can be far off, and the polarons' values with them.", "The remaining notes are on the crystal's structure and ground state.", "Another structure of this formula, one built by analogy with a form of LaAsO₃, in space group P2_1/m, lies 33 meV per atom below the crystal."]}, "run_times": {"this_property": ["r²SCAN DFPT Γ-point phonons, permittivity and Born charges with their ground state (20 atoms, 54 k-points, further k-points of its own for the field's response): 2.1 min on 16 vCPUs (AMD EPYC).", "r²SCAN single point with band energies, 2 runs (20 atoms, 24 k-points): 23 s (bands at 56 k-points) and 47 s (bands at 197 k-points) on 16 vCPUs (AMD EPYC).", "r²SCAN single point with band energies (20 atoms, 24 k-points, bands at 1 k-point): 25 s on 4 vCPUs (Intel Xeon).", "Together these used 54 vCPU-minutes."]}}